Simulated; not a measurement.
{"formula": "BaCuScS3", "space_group": "Cmcm", "property": "point defect", "of": {"defect": "S vacancy", "site": ["S", "8f", 0, 0.3732, 0.5544]}, "method": {"name": "HSE06 supercell at one k-point, with the atoms held where r²SCAN left them after a search in PBEsol, and corrected for its size", "program": "VASP 6.6.1, with our DFT code for the band gap and the permittivities, and pydefect 0.10.1 for the correction", "known_error": "Seven anion vacancies' levels were 0.5 eV from measured ones on average."}, "notes": ["The remaining notes are on the crystal's structure and ground state.", "r²SCAN puts Cu's and Ag's filled d levels too high, so such a compound's gap is typically 0.6 to 1.1 eV too narrow, and can close."], "caution": "Some of these results are doubtful; see the notes after them.", "values": {"host_band_gap_eV": 1.77, "stable_charges": [2, 1, 0], "further_charges_may_be_stable": true, "transition_levels": [{"charges": "+2/+1", "above_valence_band_eV": 1.14, "below_conduction_band_eV": 0.63}, {"charges": "+1/0", "above_valence_band_eV": 1.37, "below_conduction_band_eV": 0.4}]}, "structure": {"cell": {"a": 3.894, "b": 13.446, "c": 9.804}, "sites": [["Ba", "4c", 0, 0.256, 0.25], ["Cu", "4c", 0, 0.5329, 0.25], ["Sc", "4a", 0, 0, 0], ["S", "4c", 0, 0.9375, 0.25], ["S", "8f", 0, 0.3732, 0.5544]], "relaxed_in": "r²SCAN", "starting_structure": "a calculated one from the Materials Project"}, "ground_state": {"method": "r²SCAN", "program": "our DFT code", "energy_above_hull_meV_per_atom": 0, "magnetic_order": "none"}, "notes_on_the_results": {"notes": ["Charges from +2 to 0 were calculated, in a supercell of 60 atoms whose images lie 9.8 Å apart. There, at one mean-value k-point, away from Γ, VASP relaxed seven defect structures with PBEsol, and then, with r²SCAN, the best at each charge that the defect held. A relaxation stops, often at its first step in the second functional, once it is predicted to gain under 4 meV more in the first or 8 meV in the second, and that gain is counted. One that runs out of steps may have up to 50 meV left. The size correction (after Kumagai and Oba) uses a static permittivity of 13.6 to 19.8 by axis. Of two sites it is on the one that is lowest at a charge of +2, by 0.41 eV in PBEsol. Its other charges were started only there, and on another site its levels may differ.", "VASP then ran HSE06 on three of the defect's structures and on the perfect cell, with the atoms held. Those are the states that were stable in r²SCAN or might become so, and the hybrid hasn't tested any other charge. The valence-band top is the perfect cell's highest level, moved by r²SCAN's step from its k-point to the true top, and the gap of 1.8 eV is HSE06's by our DFT code.", "As the Fermi level rises through the gap, the defect's charge goes from +2 to +1, then 0. (+2/+1) lies 1.14 eV above the valence-band top and 0.63 eV below the conduction-band bottom. (+1/0) lies 1.37 eV above the valence-band top and 0.40 eV below the conduction-band bottom. No negative state was found to be stable in the gap.", "Counting from the valence-band top, the study from r²SCAN's energies, in the same gap, has (+2/+1) at 1.13 eV; (+1/0) at 1.33 eV.", "At a charge of +2, its nearest Cu (at first 2.30 Å away) moves about 0.5 Å outwards, and its 2 nearest Sc (at first 2.64 Å away) move about 0.35 Å outwards. At a charge of +1, with one unpaired electron and 60% of the atoms' spin on two Sc and one Cu, its nearest Cu (at first 2.30 Å away) moves by under 0.05 Å on average, and its 2 nearest Sc (at first 2.64 Å away) move about 0.2 Å outwards. At a charge of 0, its nearest Cu (at first 2.30 Å away) moves about 0.45 Å inwards, and its 2 nearest Sc (at first 2.64 Å away) move about 0.05 Å outwards.", "No run was made at a negative charge, since the search stops where PBEsol shows no level of the defect's own for more electrons, so such a state isn't ruled out.", "The charge +1 is stable by only 0.12 eV, which is within this method's error, so it may not be stable at all."]}, "run_times": {"this_property": ["Our DFT code, r²SCAN single point (12 atoms, 48 k-points): 8 s on 4 vCPUs (AMD EPYC).", "Our DFT code, HSE06 single point with band energies (12 atoms, 81 k-points, bands at 1 k-point): 2.0 min on 16 vCPUs (AMD EPYC).", "Our DFT code, r²SCAN single point with band energies (12 atoms, 96 k-points, bands at 4 k-points): 14 s on 4 vCPUs (AMD EPYC).", "Our DFT code, r²SCAN DFPT Γ-point phonons, permittivity and Born charges with their ground state (12 atoms, 96 k-points, further k-points of its own for the field's response): 51 s on 16 vCPUs (AMD EPYC).", "pydefect, finite-size charge corrections, 9 runs: 2 to 3 s each on 4 vCPUs, summing to 19 s.", "Its runs, timed or not, include those on the perfect crystal, and the semilocal search for the defect's structures."]}}